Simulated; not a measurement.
{"formula": "KRaPS4", "space_group": "Pnma", "property": "electric field gradients and quadrupole couplings", "method": {"name": "r²SCAN+rVV10", "program": "dft", "known_error": "In our tests on 74 crystals, 83 quadrupole couplings of various elements lay typically 10% from the measured ones, and within 25% four times in five, though small ones can be far off."}, "notes": ["The gradients are for atoms at rest. Vzz is the tensor's principal value of largest size. A coupling is the size of eQVzz/h, for the isotope's tabulated quadrupole moment Q (Stone, IAEA, INDC(NDS)-0833, 2021). A site's number counts its element's sites in the structure's order.", "We haven't compared a gradient at Ra with measurement, so the known error doesn't cover it.", "The values leave out spin–orbit coupling.", "The remaining notes are on the crystal's structure and ground state.", "Nearly all the compounds of Ra from which the hull is built are copies of like elements' compounds, so a missing competing phase is likelier than usual.", "The gap in r²SCAN+rVV10 is typically 20 to 30% too narrow, by our tests."], "values": {"sites": {"K": {"Vzz_1e21_V_per_m2": 1.33, "asymmetry": 0.79, "Vzz_axis": "towards a neighbouring S", "isotope": "39K", "quadrupole_coupling_size_MHz": 1.93, "highest_NQR_line_MHz": 1.06}, "Ra": {"Vzz_1e21_V_per_m2": -12.1, "asymmetry": 0.14}, "P": {"Vzz_1e21_V_per_m2": 0.75, "asymmetry": 0.28}, "S1": {"Vzz_1e21_V_per_m2": 18.2, "asymmetry": 0.02, "isotope": "33S", "quadrupole_coupling_size_MHz": 30.5, "highest_NQR_line_MHz": 15.3}, "S2": {"Vzz_1e21_V_per_m2": 18.6, "asymmetry": 0.08, "isotope": "33S", "quadrupole_coupling_size_MHz": 31.2, "highest_NQR_line_MHz": 15.6}, "S3": {"Vzz_1e21_V_per_m2": 18.2, "asymmetry": 0.09, "isotope": "33S", "quadrupole_coupling_size_MHz": 30.5, "highest_NQR_line_MHz": 15.3}}}, "structure": {"cell": {"a": 12.047, "b": 6.735, "c": 10.011}, "sites": [["K", "4c", 0.123, 0.25, 0.1726], ["Ra", "4c", 0.1409, 0.25, 0.6163], ["P", "4c", 0.3165, 0.25, 0.8992], ["S", "4c", 0.4119, 0.25, 0.0704], ["S", "4c", 0.4088, 0.25, 0.7272], ["S", "8d", 0.2175, 0.0044, 0.897]], "relaxed_in": "r²SCAN+rVV10", "starting_structure": "a guess, made by putting other elements into another crystal's structure, with its cell estimated from like compounds, by learned potentials and a fit to DFT's volumes"}, "ground_state": {"method": "r²SCAN+rVV10", "program": "dft", "energy_above_hull_meV_per_atom": 6, "magnetic_order": "none"}, "run_times": {"this_property": ["r²SCAN+rVV10 single point with electric field gradients (28 atoms, 54 k-points): 14 s on 16 vCPUs (AMD EPYC)."]}}